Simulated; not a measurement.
{"formula": "Sr17Ca12", "space_group": "I-43m", "property": "relaxed structure and formation energy", "method": {"name": "r²SCAN", "program": "dft", "known_error": "On alloys and other crystals with few anions or none in our tests, it missed measured formation enthalpies by 0.05 eV per atom and volumes by 1.5% on average. Its competing phases and elements may have used any of our builds. Put on one zero, their energies agreed within 0.13 meV per atom in nine of ten, but about one magnetic run in fifty ended in another state."}, "notes": ["A learned potential took the relaxation's first steps, and DFT finished it. No distortion of lower symmetry was looked for, except any that an order of spins or orbitals brings, so the crystal may be unstable against one.", "The hull is built from a list of measured and predicted phases of these elements, in the same method. Most of those were relaxed by a learned potential and then loosely by DFT, which in a few left the potential's cell as it was.", "The states at the Fermi level are averaged over about 0.1 eV.", "A label such as Sr1 counts that element's sites, in the structure's order.", "The formation energy is relative to fcc Sr (ferromagnetic in r²SCAN, unlike the real metal; the moments lower that metal by about 8 meV per Sr atom) and fcc Ca.", "Our list of phases has no other structure of this formula, so none was compared."], "caution": "Some of these results are doubtful; see the notes after them.", "values": {"formation_energy_eV_per_atom": 0.022, "energy_above_hull_meV_per_atom": 31, "cohesive_energy_eV_per_atom": 1.89, "band_gap_eV": 0.0, "states_at_fermi_level_per_eV_per_atom": 0.92, "unenhanced_sommerfeld_coefficient_mJ_per_K2_per_mol_of_atoms": 2.18, "density_g_per_cm3": 2.18, "volume_Å3_per_atom": 51.87, "magnetic_order": "ferromagnetic", "kind_of_order_is_decided_in_this_method": false, "net_moment_μB_per_formula_unit": 0.72, "dimensions_of_bonding": 3, "is_polar": false, "nearest_neighbours_Å": {"Ca–Ca": 3.75, "Sr–Ca": 3.98, "Sr–Sr": 4.07}, "neighbours": {"Sr1": "12 Ca at 4.42 Å and 4 Sr at 4.46 Å", "Sr2": "4 Sr (3 at 4.07 and 1 at 4.46 Å) and 6 Ca at 4.34 Å", "Sr3": "5 Ca (1 at 3.98, 2 at 4.13 and 2 at 4.26 Å) and 7 Sr (1 at 4.07, 2 at 4.21 and 4 at 4.38 Å)", "Ca": "3 Ca (1 at 3.75 and 2 at 3.79 Å) and 8 Sr at 3.98 to 4.42 Å"}, "lowest_mixture_of_other_formulas": [{"formula": "Sr2Ca", "space_group": "P-3m1", "share_of_atoms": 0.879, "formation_energy_eV_per_atom": -0.01, "structure_is_from": "our own calculations"}, {"formula": "Ca", "share_of_atoms": 0.121}], "energy_above_that_mixture_meV_per_atom": 31}, "structure": {"cell": {"a": 14.436}, "sites": [["Sr", "2a", 0, 0, 0], ["Sr", "8c", 0.1786, 0.1786, 0.1786], ["Sr", "24g", 0.1388, 0.1388, 0.4551], ["Ca", "24g", 0.0917, 0.0917, 0.7227]], "relaxed_in": "r²SCAN", "before_relaxation": {"source": "a calculated one from the Alexandria database", "space_group": "I-43m", "cell": {"a": 14.267}, "sites": [["Sr", "2a", 0, 0, 0], ["Sr", "8c", 0.1784, 0.1784, 0.1784], ["Sr", "24g", 0.1388, 0.1388, 0.4553], ["Ca", "24g", 0.0925, 0.0925, 0.7218]]}}, "notes_on_the_results": {"notes": ["The magnetic order is undecided, since the lowest states are too close to rank with confidence. DFT often gives a metal weak moments that the real one lacks, so this one's may not be real.", "A distortion to a lower symmetry strains the crystal by up to 0.3% and shifts atoms by up to 0.04 Å, which is averaged out in the structure that is given."]}, "run_times": {"relaxation_and_ground_state": ["The learned potential PET-MAD, first guess at the structure, which DFT may not use (29 atoms): 24 s on 4 vCPUs (AMD EPYC).", "r²SCAN single point, 2 runs (29 atoms): 43 s (32 k-points, light settings) and 2.4 min (2×2×2 k-mesh, spin-polarised) on 4 vCPUs (Intel Xeon).", "r²SCAN single point, 9 runs (spin-polarised, light settings): from 72 s to 12 min (both of those: 29 atoms, 32 k-points) on 16 vCPUs (Intel Xeon), summing to 40 min.", "r²SCAN relaxation, 7 runs (29 atoms): from 42 s (4×4×4 k-mesh, 4 steps) to 21 min (4×4×4 k-mesh, spin-polarised, 4 steps) on 16 vCPUs (Intel Xeon), summing to 53 min.", "r²SCAN single point with band energies (29 atoms, 4×4×4 k-mesh, bands at 75 k-points, spin-polarised): 36 min on 16 vCPUs (Intel Xeon).", "Together these used 35 vCPU-hours."]}}